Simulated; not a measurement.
{"formula": "V2NiPd", "space_group": "P4/mmm", "property": "relaxed structure and formation energy", "method": {"name": "r²SCAN", "program": "dft", "known_error": "On magnetic metals in our tests, it missed measured formation enthalpies by 0.08 eV per atom and volumes by 2% on average. Its competing phases and elements may have used any of our builds. Put on one zero, their energies agreed within 0.13 meV per atom in nine of ten, but about one magnetic run in fifty ended in another state."}, "notes": ["A learned potential took the relaxation's first steps, and DFT finished it. No distortion of lower symmetry was looked for, except any that an order of spins or orbitals brings, so the crystal may be unstable against one.", "The hull is built from a list of measured and predicted phases of these elements, in the same method. Most of those were relaxed by a learned potential and then loosely by DFT, which in a few left the potential's cell as it was.", "In our tests the cohesive energies of 22 transition metals missed by 0.4 eV per atom on average, and a compound carries its elements' errors in proportion.", "The states at the Fermi level are averaged over about 0.1 eV.", "The formation energy is relative to bcc V, ferromagnetic fcc Ni and fcc Pd (ferromagnetic in r²SCAN, unlike the real metal; the moments lower that metal by about 10 meV per Pd atom).", "Our list of phases has no other structure of this formula, so none was compared.", "r²SCAN can give a metal moments that are too large, or that the real one lacks, and can choose the wrong order."], "structure": {"cell": {"a": 3.668, "c": 3.833}, "sites": [["V", "2e", 0, 0.5, 0.5], ["Ni", "1a", 0, 0, 0], ["Pd", "1c", 0.5, 0.5, 0]], "relaxed_in": "r²SCAN", "before_relaxation": {"source": "a calculated one from the Alexandria database", "space_group": "P4/mmm", "cell": {"a": 3.671, "c": 3.888}, "sites": [["V", "2e", 0, 0.5, 0.5], ["Ni", "1a", 0, 0, 0], ["Pd", "1c", 0.5, 0.5, 0]]}}, "values": {"formation_energy_eV_per_atom": -0.176, "energy_above_hull_meV_per_atom": 62, "cohesive_energy_eV_per_atom": 4.7, "band_gap_eV": 0.0, "states_at_fermi_level_per_eV_per_atom": 0.76, "unenhanced_sommerfeld_coefficient_mJ_per_K2_per_mol_of_atoms": 1.8, "density_g_per_cm3": 8.6, "volume_Å3_per_atom": 12.89, "magnetic_order": "antiferromagnetic", "kind_of_order_is_decided_in_this_method": true, "net_moment_μB_per_formula_unit": 0.0, "dimensions_of_bonding": 3, "is_polar": false, "nearest_neighbours_Å": {"Ni–Pd": 2.59, "V–V": 2.59}, "neighbours": {"V": "4 V at 2.59 Å, 4 Ni at 2.65 Å and 4 Pd at 2.65 Å [cuboctahedron]", "Ni": "4 Pd at 2.59 Å and 8 V at 2.65 Å [cuboctahedron]", "Pd": "4 Ni at 2.59 Å and 8 V at 2.65 Å [cuboctahedron]"}, "shortest_distances_of_other_pairs_Å": {"Ni–Ni": 3.67, "Pd–Pd": 3.67}, "lowest_mixture_of_other_formulas": [{"formula": "V3Ni2", "space_group": "P2/m", "share_of_atoms": 0.625, "formation_energy_eV_per_atom": -0.192, "structure_is_from": "the Materials Project"}, {"formula": "VPd2", "space_group": "Immm", "share_of_atoms": 0.375, "formation_energy_eV_per_atom": -0.314, "structure_is_from": "the Materials Project"}], "energy_above_that_mixture_meV_per_atom": 62}, "run_times": {"relaxation_and_ground_state": ["The learned potential PET-OMat, first guess at the structure, which DFT may not use (4 atoms): 9 s on 4 vCPUs (AMD EPYC).", "r²SCAN single point, 10 runs: from 8 s (4 atoms, 588 k-points, light settings) to 36 s (8 atoms, 300 k-points, spin-polarised, light settings) on 4 vCPUs (Intel Xeon), summing to 3.0 min.", "r²SCAN relaxation, 3 runs (4 atoms, 686 k-points): from 14 s (6 steps) to 37 s (spin-polarised, 5 steps) on 4 vCPUs (Intel Xeon), summing to 86 s.", "r²SCAN relaxation, 3 runs (4 atoms): from 12 s (700 k-points, spin-polarised, 5 steps) to 25 s (3,888 k-points, 6 steps) on 16 vCPUs, summing to 52 s.", "r²SCAN single point with band energies (4 atoms, 3,888 k-points, bands at 629 k-points, spin-polarised): 25 s on 16 vCPUs (Intel Xeon).", "Together these used 39 vCPU-minutes."]}}